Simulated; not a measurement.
{"material": "amorphous Ti₀.₆Nb₀.₄O₂.₂ on GaN", "family": "amorphous insulators on GaN and silicon carbide", "design": {"channel": "GaN", "host": "Ti", "guest": "Nb", "share": 0.4, "nitrogen": 0}, "what": "one periodic stack of amorphous Ti₀.₆Nb₀.₄O₂.₂ and GaN(0001), with two interfaces", "formula": "Ga120Nb14Ti21H18N120O86", "method": "Quenched from the melt with the learned potential PET-MAD, and partly relaxed in r²SCAN with the channel's inner planes held. The barriers use this stack's line-up, HSE06 edges for the channel, and dielectric-dependent PBE0 edges for the vibrating glass. The channel is two mirrored halves, whose backs are capped with hydrogen and face each other across a gap.", "check_against_measurements": {"summary": "Barriers for holes were compared with 18 photoemission values from three groups, mostly of simple oxides on GaN. A change of insulator within one group's values was 0.63 eV off, against 1.03 eV for predicting no change, but among the metal oxides alone it was hardly better than predicting no change. Barriers for electrons failed the same check (1.6 eV off, no better than no change), and oxynitrides, the interface's own dipole and the other properties are unchecked.", "properties": {"barrier for holes": {"bar": "missed, with an error in a change of 0.63 eV, where 0.5 was allowed and predicting no change gives 1.03", "least_change_taken_as_resolved": "0.65 eV"}}, "failed": {"barrier for electrons": "an error in a change of 1.63 eV, against a bar of 0.50 and 1.60 for predicting no change"}}, "known_limit": "Against 12 measured cases on GaN and SiC, ten of this method's conduction edges were within about 0.8 eV, as often high as low. MgO's was about 3 eV too low, and that of an oxide of Al and Ti 1.5 eV too high. So a change in the barrier for electrons between insulators was no better than predicting none.", "caveats": ["By our own rule, a cell is partly crystallised if its cations' strongest Bragg peak is over half a perfect crystal's. Glassy ones have 0.15 to 0.4 of it, and some lie between.", "The hybrid's gaps of these glasses can miss those of real films by about 2 eV either way. Silica's is 9.9 eV against a measured 8.9 (Afanas'ev and Stesmans, 2000), and MgO's barriers on GaN are 2.3 eV for holes and 0.1 for electrons, against a measured 1.2 and 2.8 (Supardan and colleagues, 2019)."], "against_photoemission": "This very pair wasn't compared. In the check's TiO₂ on GaN, the insulator's conduction edge over the channel's valence edge is 0.53 eV above one group's measured value, and the barrier for holes is 0.34 eV above one group's measured value. This design may miss by another amount.", "quench_ps": 14.1, "partly_crystallised": false, "strongest_bragg_peak_of_the_cations": 0.247, "barriers_ev": {"electrons": 0.506, "holes": 1.341}, "r2scan_gap_at_one_k_point_ev": 2.322, "largest_force_left_ev_angstrom": 0.136, "structure_from_learned_potential": {"lattice_angstrom": [[9.567, 5.524, 0.0], [-9.567, 5.524, 0.0], [0.0, 0.0, 46.881]], "sites_fractional": [["Ga", 0.9991, 0.5021, 0.5994], ["Ga", 0.1697, 0.8411, 0.5989], ["Ga", 0.0033, 0.0066, 0.5979], ["Ga", 0.1626, 0.3318, 0.597], ["Ga", 0.3321, 0.6651, 0.6009], ["Ga", 0.333, 0.1713, 0.5982], ["Ga", 0.5016, 0.5022, 0.5985], ["Ga", 0.6739, 0.8355, 0.6002], ["Ga", 0.5023, 0.0086, 0.5985], ["Ga", 0.6711, 0.3394, 0.5985], ["Ga", 0.8375, 0.6692, 0.5925], ["Ga", 0.8336, 0.1723, 0.5982], ["N", 0.1687, 0.6714, 0.5867], ["N", 0.3345, 0.0041, 0.5845], ["N", 0.1678, 0.1686, 0.5833], ["N", 0.3327, 0.5008, 0.5854], ["N", 0.5021, 0.8355, 0.5881], ["N", 0.5021, 0.3362, 0.5853], ["N", 0.6676, 0.6684, 0.5837], ["N", 0.835, 0.0044, 0.5855], ["N", 0.6668, 0.1712, 0.5837], ["N", 0.835, 0.4997, 0.5828], ["N", 0.0052, 0.8417, 0.5832], ["N", 0.9991, 0.3376, 0.5843], ["Ga", 0.1668, 0.6672, 0.5441], ["Ga", 0.3334, 0.0006, 0.5432], ["Ga", 0.1668, 0.1665, 0.5425], ["Ga", 0.3332, 0.5002, 0.5435], ["Ga", 0.5003, 0.8335, 0.5445], ["Ga", 0.5006, 0.3336, 0.5435], ["Ga", 0.6659, 0.6669, 0.5425], ["Ga", 0.8335, 0.0005, 0.5436], ["Ga", 0.6666, 0.1674, 0.5429], ["Ga", 0.8335, 0.4984, 0.5422], ["Ga", 0.0022, 0.8357, 0.5423], ["Ga", 0.9994, 0.3338, 0.5431], ["N", 0.0, 0.5, 0.5294], ["N", 0.1667, 0.8333, 0.5294], ["N", 0.0, 0.0, 0.5294], ["N", 0.1667, 0.3333, 0.5294], ["N", 0.3333, 0.6667, 0.5294], ["N", 0.3333, 0.1667, 0.5294], ["N", 0.5, 0.5, 0.5294], ["N", 0.6667, 0.8333, 0.5294], ["N", 0.5, 0.0, 0.5294], ["N", 0.6667, 0.3333, 0.5294], ["N", 0.8333, 0.6667, 0.5294], ["N", 0.8333, 0.1667, 0.5294], ["Ga", 0.0, 0.5, 0.4877], ["Ga", 0.1667, 0.8333, 0.4877], ["Ga", 0.0, 0.0, 0.4877], ["Ga", 0.1667, 0.3333, 0.4877], ["Ga", 0.3333, 0.6667, 0.4877], ["Ga", 0.3333, 0.1667, 0.4877], ["Ga", 0.5, 0.5, 0.4877], ["Ga", 0.6667, 0.8333, 0.4877], ["Ga", 0.5, 0.0, 0.4877], ["Ga", 0.6667, 0.3333, 0.4877], ["Ga", 0.8333, 0.6667, 0.4877], ["Ga", 0.8333, 0.1667, 0.4877], ["N", 0.1667, 0.6667, 0.474], ["N", 0.3333, 1.0, 0.474], ["N", 0.1667, 0.1667, 0.474], ["N", 0.3333, 0.5, 0.474], ["N", 0.5, 0.8333, 0.474], ["N", 0.5, 0.3333, 0.474], ["N", 0.6667, 0.6667, 0.474], ["N", 0.8333, 1.0, 0.474], ["N", 0.6667, 0.1667, 0.474], ["N", 0.8333, 0.5, 0.474], ["N", 0.0, 0.8333, 0.474], ["N", 1.0, 0.3333, 0.474], ["Ga", 0.1667, 0.6667, 0.4323], ["Ga", 0.3333, 1.0, 0.4323], ["Ga", 0.1667, 0.1667, 0.4323], ["Ga", 0.3333, 0.5, 0.4323], ["Ga", 0.5, 0.8333, 0.4323], ["Ga", 0.5, 0.3333, 0.4323], ["Ga", 0.6667, 0.6667, 0.4323], ["Ga", 0.8333, 1.0, 0.4323], ["Ga", 0.6667, 0.1667, 0.4323], ["Ga", 0.8333, 0.5, 0.4323], ["Ga", 0.0, 0.8333, 0.4323], ["Ga", 1.0, 0.3333, 0.4323], ["N", 0.0, 0.5, 0.4186], ["N", 0.1667, 0.8333, 0.4186], ["N", 0.0, 0.0, 0.4186], ["N", 0.1667, 0.3333, 0.4186], ["N", 0.3333, 0.6667, 0.4186], ["N", 0.3333, 0.1667, 0.4186], ["N", 0.5, 0.5, 0.4186], ["N", 0.6667, 0.8333, 0.4186], ["N", 0.5, 0.0, 0.4186], ["N", 0.6667, 0.3333, 0.4186], ["N", 0.8333, 0.6667, 0.4186], ["N", 0.8333, 0.1667, 0.4186], ["Ga", 0.0, 0.5, 0.3769], ["Ga", 0.1667, 0.8333, 0.3769], ["Ga", 0.0, 0.0, 0.3769], ["Ga", 0.1667, 0.3333, 0.3769], ["Ga", 0.3333, 0.6667, 0.3769], ["Ga", 0.3333, 0.1667, 0.3769], ["Ga", 0.5, 0.5, 0.3769], ["Ga", 0.6667, 0.8333, 0.3769], ["Ga", 0.5, 0.0, 0.3769], ["Ga", 0.6667, 0.3333, 0.3769], ["Ga", 0.8333, 0.6667, 0.3769], ["Ga", 0.8333, 0.1667, 0.3769], ["N", 0.1667, 0.6667, 0.3632], ["N", 0.3333, 1.0, 0.3632], ["N", 0.1667, 0.1667, 0.3632], ["N", 0.3333, 0.5, 0.3632], ["N", 0.5, 0.8333, 0.3632], ["N", 0.5, 0.3333, 0.3632], ["N", 0.6667, 0.6667, 0.3632], ["N", 0.8333, 1.0, 0.3632], ["N", 0.6667, 0.1667, 0.3632], ["N", 0.8333, 0.5, 0.3632], ["N", 0.0, 0.8333, 0.3632], ["N", 1.0, 0.3333, 0.3632], ["H", 0.3333, 1.0, 0.3415], ["H", 0.1667, 0.1667, 0.3415], ["H", 0.3333, 0.5, 0.3415], ["H", 0.5, 0.8333, 0.3415], ["H", 0.6667, 0.6667, 0.3415], ["H", 0.6667, 0.1667, 0.3415], ["H", 0.8333, 0.5, 0.3415], ["H", 0.0, 0.8333, 0.3415], ["H", 1.0, 0.3333, 0.3415], ["Ga", 0.0074, 0.506, 0.9978], ["Ga", 0.1681, 0.8398, 0.0002], ["Ga", 0.9995, 0.0021, 0.0001], ["Ga", 0.1689, 0.3381, 0.998], ["Ga", 0.3362, 0.6695, 0.0025], ["Ga", 0.333, 0.1716, 0.0004], ["Ga", 0.501, 0.5028, 0.0002], ["Ga", 0.6641, 0.8345, 0.002], ["Ga", 0.4969, 0.999, 0.0004], ["Ga", 0.6678, 0.337, 0.0], ["Ga", 0.8353, 0.6722, 0.0033], ["Ga", 0.8305, 0.1673, 0.9976], ["N", 0.1684, 0.6729, 0.0136], ["N", 0.3345, 0.0061, 0.0139], ["N", 0.1655, 0.1716, 0.0136], ["N", 0.3337, 0.5001, 0.0143], ["N", 0.5002, 0.8365, 0.0156], ["N", 0.5013, 0.3362, 0.0138], ["N", 0.6638, 0.667, 0.0152], ["N", 0.8327, 0.0031, 0.013], ["N", 0.6653, 0.168, 0.0128], ["N", 0.839, 0.5033, 0.0127], ["N", 0.0029, 0.8389, 0.015], ["N", 0.9993, 0.3345, 0.0116], ["Ga", 0.1663, 0.6675, 0.0552], ["Ga", 0.3337, 0.0009, 0.0553], ["Ga", 0.1666, 0.1679, 0.055], ["Ga", 0.3332, 0.4991, 0.0555], ["Ga", 0.5001, 0.8338, 0.0562], ["Ga", 0.5001, 0.3337, 0.0553], ["Ga", 0.6654, 0.6662, 0.0561], ["Ga", 0.8337, 0.001, 0.0549], ["Ga", 0.6667, 0.1665, 0.0547], ["Ga", 0.8347, 0.5, 0.055], ["Ga", 0.0012, 0.8349, 0.0559], ["Ga", 0.0002, 0.3334, 0.0541], ["N", 0.0, 0.5, 0.0691], ["N", 0.1667, 0.8333, 0.0691], ["N", 0.0, 0.0, 0.0691], ["N", 0.1667, 0.3333, 0.0691], ["N", 0.3333, 0.6667, 0.0691], ["N", 0.3333, 0.1667, 0.0691], ["N", 0.5, 0.5, 0.0691], ["N", 0.6667, 0.8333, 0.0691], ["N", 0.5, 0.0, 0.0691], ["N", 0.6667, 0.3333, 0.0691], ["N", 0.8333, 0.6667, 0.0691], ["N", 0.8333, 0.1667, 0.0691], ["Ga", 0.0, 0.5, 0.1108], ["Ga", 0.1667, 0.8333, 0.1108], ["Ga", 0.0, 0.0, 0.1108], ["Ga", 0.1667, 0.3333, 0.1108], ["Ga", 0.3333, 0.6667, 0.1108], ["Ga", 0.3333, 0.1667, 0.1108], ["Ga", 0.5, 0.5, 0.1108], ["Ga", 0.6667, 0.8333, 0.1108], ["Ga", 0.5, 0.0, 0.1108], ["Ga", 0.6667, 0.3333, 0.1108], ["Ga", 0.8333, 0.6667, 0.1108], ["Ga", 0.8333, 0.1667, 0.1108], ["N", 0.1667, 0.6667, 0.1245], ["N", 0.3333, 1.0, 0.1245], ["N", 0.1667, 0.1667, 0.1245], ["N", 0.3333, 0.5, 0.1245], ["N", 0.5, 0.8333, 0.1245], ["N", 0.5, 0.3333, 0.1245], ["N", 0.6667, 0.6667, 0.1245], ["N", 0.8333, 1.0, 0.1245], ["N", 0.6667, 0.1667, 0.1245], ["N", 0.8333, 0.5, 0.1245], ["N", 0.0, 0.8333, 0.1245], ["N", 1.0, 0.3333, 0.1245], ["Ga", 0.1667, 0.6667, 0.1662], ["Ga", 0.3333, 1.0, 0.1662], ["Ga", 0.1667, 0.1667, 0.1662], ["Ga", 0.3333, 0.5, 0.1662], ["Ga", 0.5, 0.8333, 0.1662], ["Ga", 0.5, 0.3333, 0.1662], ["Ga", 0.6667, 0.6667, 0.1662], ["Ga", 0.8333, 1.0, 0.1662], ["Ga", 0.6667, 0.1667, 0.1662], ["Ga", 0.8333, 0.5, 0.1662], ["Ga", 0.0, 0.8333, 0.1662], ["Ga", 1.0, 0.3333, 0.1662], ["N", 0.0, 0.5, 0.1799], ["N", 0.1667, 0.8333, 0.1799], ["N", 0.0, 0.0, 0.1799], ["N", 0.1667, 0.3333, 0.1799], ["N", 0.3333, 0.6667, 0.1799], ["N", 0.3333, 0.1667, 0.1799], ["N", 0.5, 0.5, 0.1799], ["N", 0.6667, 0.8333, 0.1799], ["N", 0.5, 0.0, 0.1799], ["N", 0.6667, 0.3333, 0.1799], ["N", 0.8333, 0.6667, 0.1799], ["N", 0.8333, 0.1667, 0.1799], ["Ga", 0.0, 0.5, 0.2216], ["Ga", 0.1667, 0.8333, 0.2216], ["Ga", 0.0, 0.0, 0.2216], ["Ga", 0.1667, 0.3333, 0.2216], ["Ga", 0.3333, 0.6667, 0.2216], ["Ga", 0.3333, 0.1667, 0.2216], ["Ga", 0.5, 0.5, 0.2216], ["Ga", 0.6667, 0.8333, 0.2216], ["Ga", 0.5, 0.0, 0.2216], ["Ga", 0.6667, 0.3333, 0.2216], ["Ga", 0.8333, 0.6667, 0.2216], ["Ga", 0.8333, 0.1667, 0.2216], ["N", 0.1667, 0.6667, 0.2353], ["N", 0.3333, 1.0, 0.2353], ["N", 0.1667, 0.1667, 0.2353], ["N", 0.3333, 0.5, 0.2353], ["N", 0.5, 0.8333, 0.2353], ["N", 0.5, 0.3333, 0.2353], ["N", 0.6667, 0.6667, 0.2353], ["N", 0.8333, 1.0, 0.2353], ["N", 0.6667, 0.1667, 0.2353], ["N", 0.8333, 0.5, 0.2353], ["N", 0.0, 0.8333, 0.2353], ["N", 1.0, 0.3333, 0.2353], ["H", 0.3333, 1.0, 0.257], ["H", 0.1667, 0.1667, 0.257], ["H", 0.3333, 0.5, 0.257], ["H", 0.5, 0.8333, 0.257], ["H", 0.6667, 0.6667, 0.257], ["H", 0.6667, 0.1667, 0.257], ["H", 0.8333, 0.5, 0.257], ["H", 0.0, 0.8333, 0.257], ["H", 1.0, 0.3333, 0.257], ["O", 0.8998, 0.6721, 0.6294], ["O", 0.2169, 0.4149, 0.7474], ["O", 0.4855, 0.3303, 0.914], ["O", 0.0163, 0.5029, 0.8473], ["O", 0.018, 0.0194, 0.9611], ["O", 0.3048, 0.7504, 0.8314], ["Nb", 0.0041, 0.0186, 0.7201], ["O", 0.3155, 0.1883, 0.961], ["O", 0.4886, 0.2673, 0.7815], ["O", 0.1659, 0.8789, 0.962], ["Nb", 0.1412, 0.6031, 0.8186], ["O", 0.3189, 0.913, 0.6937], ["Ti", 0.3571, 0.3507, 0.9391], ["O", 0.3175, 0.7012, 0.7685], ["O", 0.4045, 0.0007, 0.751], ["Ti", 0.7901, 0.366, 0.7295], ["Nb", 0.5231, 0.0355, 0.7112], ["O", 0.8025, 0.3784, 0.6897], ["Nb", 0.6992, 0.535, 0.8458], ["Ti", 0.6222, 0.4597, 0.7821], ["Ti", 0.3372, 0.3534, 0.8384], ["O", 0.3124, 0.1819, 0.6373], ["O", 0.5013, 0.7912, 0.8651], ["O", 0.8271, 0.9171, 0.7352], ["O", 0.0698, 0.6908, 0.7973], ["O", 0.4966, 0.0618, 0.6362], ["O", 0.9796, 0.4881, 0.6384], ["O", 0.226, 0.5935, 0.7063], ["O", 0.2118, 0.0781, 0.6841], ["Ti", 0.7756, 0.0181, 0.8049], ["O", 0.3074, 0.4485, 0.909], ["O", 0.823, 0.7145, 0.9665], ["O", 0.5146, 0.5225, 0.6373], ["O", 0.6355, 0.8166, 0.9628], ["O", 0.7724, 0.6273, 0.6726], ["O", 0.571, 0.5708, 0.8709], ["Ti", 0.2039, 0.5403, 0.9388], ["Nb", 0.1127, 0.2822, 0.7793], ["Nb", 0.1096, 0.2783, 0.8954], ["O", 0.1176, 0.7169, 0.7396], ["O", 0.838, 0.3663, 0.916], ["O", 0.6984, 0.3619, 0.6383], ["Nb", 0.3238, 0.5643, 0.6759], ["O", 0.8004, 0.8243, 0.9127], ["Ti", 0.1358, 0.8193, 0.7075], ["O", 0.5073, 0.4982, 0.9597], ["O", 0.3491, 0.6617, 0.9636], ["O", 0.7084, 0.8101, 0.6377], ["Ti", 0.7572, 0.8006, 0.7693], ["Ti", 0.7652, 0.1581, 0.9222], ["O", 0.5097, 0.8721, 0.7278], ["Nb", 0.1675, 0.5519, 0.7452], ["O", 0.9717, 0.4299, 0.7424], ["Ti", 0.3384, 0.063, 0.663], ["O", 0.2373, 0.2795, 0.8044], ["O", 0.18, 0.8841, 0.639], ["Nb", 0.4385, 0.1554, 0.8892], ["O", 0.3194, 0.7111, 0.9139], ["Nb", 0.9909, 0.8232, 0.6546], ["O", 0.0508, 0.9023, 0.9057], ["O", 0.7614, 0.5177, 0.8087], ["Ti", 0.86, 0.5094, 0.6602], ["O", 0.9293, 0.1874, 0.7941], ["O", 0.7168, 0.4513, 0.7495], ["Nb", 0.6927, 0.6993, 0.9398], ["Ti", 0.3912, 0.0794, 0.7842], ["Ti", 0.6769, 0.3817, 0.9247], ["O", 0.626, 0.9728, 0.9156], ["Ti", 0.6634, 0.1827, 0.6565], ["O", 0.1269, 0.4677, 0.7912], ["O", 0.6695, 0.3534, 0.9611], ["O", 0.4647, 0.9774, 0.8013], ["O", 0.2747, 0.379, 0.6789], ["O", 0.6744, 0.0133, 0.8346], ["O", 0.4506, 0.0335, 0.8611], ["O", 0.3149, 0.0306, 0.9129], ["O", 0.6464, 0.9085, 0.7767], ["O", 0.9142, 0.1706, 0.9016], ["O", 0.3102, 0.6304, 0.6404], ["Nb", 0.1474, 0.0031, 0.9385], ["O", 0.0093, 0.9885, 0.6381], ["O", 0.3768, 0.2426, 0.8609], ["O", 0.8448, 0.7138, 0.8573], ["O", 0.5284, 0.6822, 0.9188], ["O", 0.7458, 0.5759, 0.9169], ["O", 0.0154, 0.1374, 0.6908], ["O", 0.8279, 0.8903, 0.8043], ["O", 0.0377, 0.6892, 0.6789], ["O", 0.7847, 0.1639, 0.6357], ["O", 0.205, 0.9836, 0.7904], ["O", 0.206, 0.3784, 0.9586], ["O", 0.0654, 0.5291, 0.9596], ["O", 0.5007, 0.1693, 0.6842], ["Ti", 0.1606, 0.2022, 0.6623], ["Ti", 0.084, 0.8246, 0.7698], ["O", 0.136, 0.2526, 0.8591], ["O", 0.0825, 0.1458, 0.7521], ["O", 0.6651, 0.1835, 0.7347], ["O", 0.6512, 0.0516, 0.6846], ["O", 0.7412, 0.4257, 0.8677], ["Ti", 0.6358, 0.6583, 0.66], ["Nb", 0.4814, 0.8291, 0.9367], ["Nb", 0.4397, 0.6185, 0.8812], ["O", 0.6185, 0.6212, 0.7712], ["O", 0.9764, 0.8629, 0.6937], ["O", 0.3214, 0.5054, 0.8499], ["O", 0.9058, 0.77, 0.7676], ["O", 0.8079, 0.1629, 0.9585], ["O", 0.6072, 0.1925, 0.9081], ["Ti", 0.8971, 0.7422, 0.895], ["O", 0.9978, 0.6458, 0.8964], ["O", 0.0908, 0.4503, 0.9012], ["O", 0.4655, 0.9486, 0.9625], ["O", 0.126, 0.9437, 0.7351], ["Ti", 0.4664, 0.8731, 0.7654], ["Ti", 0.9496, 0.4788, 0.8857], ["Ti", 0.4821, 0.9168, 0.8411], ["O", 0.5079, 0.6631, 0.6864], ["O", 0.1133, 0.2743, 0.6338], ["O", 0.1899, 0.1892, 0.9164], ["O", 0.5175, 0.4505, 0.8217]]}, "structure_after_r2scan": {"lattice_angstrom": [[9.567, 5.524, 0.0], [-9.567, 5.524, 0.0], [0.0, 0.0, 46.881]], "sites_fractional": [["Ga", 0.9996, 0.503, 0.5998], ["Ga", 0.1718, 0.8375, 0.5976], ["Ga", 0.0034, 0.0048, 0.597], ["Ga", 0.1683, 0.3353, 0.5992], ["Ga", 0.3316, 0.6636, 0.5998], ["Ga", 0.3334, 0.1681, 0.5992], ["Ga", 0.4997, 0.5017, 0.5985], ["Ga", 0.6709, 0.8323, 0.6005], ["Ga", 0.5026, 0.005, 0.5974], ["Ga", 0.67, 0.3366, 0.598], ["Ga", 0.837, 0.6689, 0.5949], ["Ga", 0.8335, 0.1698, 0.5977], ["N", 0.1682, 0.6682, 0.5855], ["N", 0.3362, 0.0046, 0.5841], ["N", 0.1699, 0.171, 0.5846], ["N", 0.3337, 0.5, 0.5846], ["N", 0.5017, 0.8337, 0.5871], ["N", 0.5007, 0.3346, 0.5859], ["N", 0.6672, 0.666, 0.5843], ["N", 0.8338, 0.0015, 0.5854], ["N", 0.6679, 0.1701, 0.5836], ["N", 0.8344, 0.5008, 0.5836], ["N", 0.0046, 0.8383, 0.5837], ["N", 0.0029, 0.3369, 0.5858], ["Ga", 0.1667, 0.6665, 0.5436], ["Ga", 0.3337, 0.001, 0.5429], ["Ga", 0.1676, 0.1678, 0.5431], ["Ga", 0.3331, 0.4998, 0.5433], ["Ga", 0.5002, 0.833, 0.5441], ["Ga", 0.5, 0.3334, 0.5437], ["Ga", 0.6661, 0.6665, 0.5429], ["Ga", 0.8329, 0.9998, 0.5434], ["Ga", 0.6667, 0.1673, 0.5426], ["Ga", 0.8336, 0.4994, 0.5426], ["Ga", 0.0012, 0.8344, 0.5425], ["Ga", 0.0009, 0.3343, 0.5437], ["N", 0.0, 0.5, 0.5294], ["N", 0.1667, 0.8333, 0.5294], ["N", 0.0, 0.0, 0.5294], ["N", 0.1667, 0.3333, 0.5294], ["N", 0.3333, 0.6667, 0.5294], ["N", 0.3333, 0.1667, 0.5294], ["N", 0.5, 0.5, 0.5294], ["N", 0.6667, 0.8333, 0.5294], ["N", 0.5, 0.0, 0.5294], ["N", 0.6667, 0.3333, 0.5294], ["N", 0.8333, 0.6667, 0.5294], ["N", 0.8333, 0.1667, 0.5294], ["Ga", 0.0, 0.5, 0.4877], ["Ga", 0.1667, 0.8333, 0.4877], ["Ga", 0.0, 0.0, 0.4877], ["Ga", 0.1667, 0.3333, 0.4877], ["Ga", 0.3333, 0.6667, 0.4877], ["Ga", 0.3333, 0.1667, 0.4877], ["Ga", 0.5, 0.5, 0.4877], ["Ga", 0.6667, 0.8333, 0.4877], ["Ga", 0.5, 0.0, 0.4877], ["Ga", 0.6667, 0.3333, 0.4877], ["Ga", 0.8333, 0.6667, 0.4877], ["Ga", 0.8333, 0.1667, 0.4877], ["N", 0.1667, 0.6667, 0.474], ["N", 0.3333, 1.0, 0.474], ["N", 0.1667, 0.1667, 0.474], ["N", 0.3333, 0.5, 0.474], ["N", 0.5, 0.8333, 0.474], ["N", 0.5, 0.3333, 0.474], ["N", 0.6667, 0.6667, 0.474], ["N", 0.8333, 1.0, 0.474], ["N", 0.6667, 0.1667, 0.474], ["N", 0.8333, 0.5, 0.474], ["N", 0.0, 0.8333, 0.474], ["N", 1.0, 0.3333, 0.474], ["Ga", 0.1667, 0.6667, 0.4323], ["Ga", 0.3333, 1.0, 0.4323], ["Ga", 0.1667, 0.1667, 0.4323], ["Ga", 0.3333, 0.5, 0.4323], ["Ga", 0.5, 0.8333, 0.4323], ["Ga", 0.5, 0.3333, 0.4323], ["Ga", 0.6667, 0.6667, 0.4323], ["Ga", 0.8333, 1.0, 0.4323], ["Ga", 0.6667, 0.1667, 0.4323], ["Ga", 0.8333, 0.5, 0.4323], ["Ga", 0.0, 0.8333, 0.4323], ["Ga", 1.0, 0.3333, 0.4323], ["N", 0.0, 0.5, 0.4186], ["N", 0.1667, 0.8333, 0.4186], ["N", 0.0, 0.0, 0.4186], ["N", 0.1667, 0.3333, 0.4186], ["N", 0.3333, 0.6667, 0.4186], ["N", 0.3333, 0.1667, 0.4186], ["N", 0.5, 0.5, 0.4186], ["N", 0.6667, 0.8333, 0.4186], ["N", 0.5, 0.0, 0.4186], ["N", 0.6667, 0.3333, 0.4186], ["N", 0.8333, 0.6667, 0.4186], ["N", 0.8333, 0.1667, 0.4186], ["Ga", 0.0, 0.5, 0.3769], ["Ga", 0.1667, 0.8333, 0.3769], ["Ga", 0.0, 0.0, 0.3769], ["Ga", 0.1667, 0.3333, 0.3769], ["Ga", 0.3333, 0.6667, 0.3769], ["Ga", 0.3333, 0.1667, 0.3769], ["Ga", 0.5, 0.5, 0.3769], ["Ga", 0.6667, 0.8333, 0.3769], ["Ga", 0.5, 0.0, 0.3769], ["Ga", 0.6667, 0.3333, 0.3769], ["Ga", 0.8333, 0.6667, 0.3769], ["Ga", 0.8333, 0.1667, 0.3769], ["N", 0.1667, 0.6667, 0.3632], ["N", 0.3333, 1.0, 0.3632], ["N", 0.1667, 0.1667, 0.3632], ["N", 0.3333, 0.5, 0.3632], ["N", 0.5, 0.8333, 0.3632], ["N", 0.5, 0.3333, 0.3632], ["N", 0.6667, 0.6667, 0.3632], ["N", 0.8333, 1.0, 0.3632], ["N", 0.6667, 0.1667, 0.3632], ["N", 0.8333, 0.5, 0.3632], ["N", 0.0, 0.8333, 0.3632], ["N", 1.0, 0.3333, 0.3632], ["H", 0.3333, 1.0, 0.3415], ["H", 0.1667, 0.1667, 0.3415], ["H", 0.3333, 0.5, 0.3415], ["H", 0.5, 0.8333, 0.3415], ["H", 0.6667, 0.6667, 0.3415], ["H", 0.6667, 0.1667, 0.3415], ["H", 0.8333, 0.5, 0.3415], ["H", 0.0, 0.8333, 0.3415], ["H", 1.0, 0.3333, 0.3415], ["Ga", 0.0063, 0.5022, 0.9983], ["Ga", 0.1674, 0.8353, 0.0007], ["Ga", 0.9992, 0.9989, 0.0001], ["Ga", 0.169, 0.3347, 0.9977], ["Ga", 0.3359, 0.6656, 0.003], ["Ga", 0.3322, 0.167, 0.0004], ["Ga", 0.4996, 0.4982, 0.9998], ["Ga", 0.6636, 0.8301, 0.0014], ["Ga", 0.4967, 0.9951, 0.0001], ["Ga", 0.6669, 0.3327, 1.0], ["Ga", 0.8342, 0.6685, 0.0028], ["Ga", 0.8296, 0.1634, 0.9977], ["N", 0.1683, 0.669, 0.0138], ["N", 0.3344, 0.0022, 0.0138], ["N", 0.1653, 0.1683, 0.0134], ["N", 0.3334, 0.4959, 0.0143], ["N", 0.5007, 0.8332, 0.0154], ["N", 0.5006, 0.3326, 0.0136], ["N", 0.6629, 0.6632, 0.0149], ["N", 0.8318, 0.999, 0.0128], ["N", 0.6647, 0.1643, 0.0128], ["N", 0.8377, 0.4997, 0.0126], ["N", 0.0014, 0.8349, 0.0148], ["N", 0.9991, 0.3308, 0.0116], ["Ga", 0.1663, 0.667, 0.0554], ["Ga", 0.3338, 0.0006, 0.0553], ["Ga", 0.1665, 0.1676, 0.0549], ["Ga", 0.3333, 0.4984, 0.0555], ["Ga", 0.5004, 0.8337, 0.0561], ["Ga", 0.5, 0.3334, 0.0552], ["Ga", 0.6652, 0.6659, 0.0559], ["Ga", 0.8334, 0.0003, 0.0548], ["Ga", 0.6665, 0.166, 0.0547], ["Ga", 0.8344, 0.4996, 0.0549], ["Ga", 0.0007, 0.8343, 0.0558], ["Ga", 0.0002, 0.3327, 0.0541], ["N", 0.0, 0.5, 0.0691], ["N", 0.1667, 0.8333, 0.0691], ["N", 0.0, 0.0, 0.0691], ["N", 0.1667, 0.3333, 0.0691], ["N", 0.3333, 0.6667, 0.0691], ["N", 0.3333, 0.1667, 0.0691], ["N", 0.5, 0.5, 0.0691], ["N", 0.6667, 0.8333, 0.0691], ["N", 0.5, 0.0, 0.0691], ["N", 0.6667, 0.3333, 0.0691], ["N", 0.8333, 0.6667, 0.0691], ["N", 0.8333, 0.1667, 0.0691], ["Ga", 0.0, 0.5, 0.1108], ["Ga", 0.1667, 0.8333, 0.1108], ["Ga", 0.0, 0.0, 0.1108], ["Ga", 0.1667, 0.3333, 0.1108], ["Ga", 0.3333, 0.6667, 0.1108], ["Ga", 0.3333, 0.1667, 0.1108], ["Ga", 0.5, 0.5, 0.1108], ["Ga", 0.6667, 0.8333, 0.1108], ["Ga", 0.5, 0.0, 0.1108], ["Ga", 0.6667, 0.3333, 0.1108], ["Ga", 0.8333, 0.6667, 0.1108], ["Ga", 0.8333, 0.1667, 0.1108], ["N", 0.1667, 0.6667, 0.1245], ["N", 0.3333, 1.0, 0.1245], ["N", 0.1667, 0.1667, 0.1245], ["N", 0.3333, 0.5, 0.1245], ["N", 0.5, 0.8333, 0.1245], ["N", 0.5, 0.3333, 0.1245], ["N", 0.6667, 0.6667, 0.1245], ["N", 0.8333, 1.0, 0.1245], ["N", 0.6667, 0.1667, 0.1245], ["N", 0.8333, 0.5, 0.1245], ["N", 0.0, 0.8333, 0.1245], ["N", 1.0, 0.3333, 0.1245], ["Ga", 0.1667, 0.6667, 0.1662], ["Ga", 0.3333, 1.0, 0.1662], ["Ga", 0.1667, 0.1667, 0.1662], ["Ga", 0.3333, 0.5, 0.1662], ["Ga", 0.5, 0.8333, 0.1662], ["Ga", 0.5, 0.3333, 0.1662], ["Ga", 0.6667, 0.6667, 0.1662], ["Ga", 0.8333, 1.0, 0.1662], ["Ga", 0.6667, 0.1667, 0.1662], ["Ga", 0.8333, 0.5, 0.1662], ["Ga", 0.0, 0.8333, 0.1662], ["Ga", 1.0, 0.3333, 0.1662], ["N", 0.0, 0.5, 0.1799], ["N", 0.1667, 0.8333, 0.1799], ["N", 0.0, 0.0, 0.1799], ["N", 0.1667, 0.3333, 0.1799], ["N", 0.3333, 0.6667, 0.1799], ["N", 0.3333, 0.1667, 0.1799], ["N", 0.5, 0.5, 0.1799], ["N", 0.6667, 0.8333, 0.1799], ["N", 0.5, 0.0, 0.1799], ["N", 0.6667, 0.3333, 0.1799], ["N", 0.8333, 0.6667, 0.1799], ["N", 0.8333, 0.1667, 0.1799], ["Ga", 0.0, 0.5, 0.2216], ["Ga", 0.1667, 0.8333, 0.2216], ["Ga", 0.0, 0.0, 0.2216], ["Ga", 0.1667, 0.3333, 0.2216], ["Ga", 0.3333, 0.6667, 0.2216], ["Ga", 0.3333, 0.1667, 0.2216], ["Ga", 0.5, 0.5, 0.2216], ["Ga", 0.6667, 0.8333, 0.2216], ["Ga", 0.5, 0.0, 0.2216], ["Ga", 0.6667, 0.3333, 0.2216], ["Ga", 0.8333, 0.6667, 0.2216], ["Ga", 0.8333, 0.1667, 0.2216], ["N", 0.1667, 0.6667, 0.2353], ["N", 0.3333, 1.0, 0.2353], ["N", 0.1667, 0.1667, 0.2353], ["N", 0.3333, 0.5, 0.2353], ["N", 0.5, 0.8333, 0.2353], ["N", 0.5, 0.3333, 0.2353], ["N", 0.6667, 0.6667, 0.2353], ["N", 0.8333, 1.0, 0.2353], ["N", 0.6667, 0.1667, 0.2353], ["N", 0.8333, 0.5, 0.2353], ["N", 0.0, 0.8333, 0.2353], ["N", 1.0, 0.3333, 0.2353], ["H", 0.3333, 1.0, 0.257], ["H", 0.1667, 0.1667, 0.257], ["H", 0.3333, 0.5, 0.257], ["H", 0.5, 0.8333, 0.257], ["H", 0.6667, 0.6667, 0.257], ["H", 0.6667, 0.1667, 0.257], ["H", 0.8333, 0.5, 0.257], ["H", 0.0, 0.8333, 0.257], ["H", 1.0, 0.3333, 0.257], ["O", 0.8696, 0.6856, 0.6341], ["O", 0.1997, 0.3745, 0.7476], ["O", 0.4803, 0.3065, 0.914], ["O", 0.0139, 0.4803, 0.8477], ["O", 0.0133, 0.0024, 0.961], ["O", 0.3008, 0.7171, 0.8278], ["Nb", 0.9872, 0.9812, 0.719], ["O", 0.3119, 0.1739, 0.961], ["O", 0.4797, 0.227, 0.7801], ["O", 0.1631, 0.8639, 0.9621], ["Nb", 0.1351, 0.5617, 0.8176], ["O", 0.342, 0.8827, 0.6887], ["Ti", 0.3552, 0.3329, 0.9383], ["O", 0.3176, 0.6541, 0.7622], ["O", 0.3966, 0.9622, 0.7462], ["Ti", 0.7866, 0.3363, 0.7278], ["Nb", 0.5335, 0.0049, 0.7093], ["O", 0.7925, 0.3475, 0.687], ["Nb", 0.7008, 0.5077, 0.8446], ["Ti", 0.6134, 0.4199, 0.782], ["Ti", 0.33, 0.3207, 0.8373], ["O", 0.3198, 0.1617, 0.6394], ["O", 0.4844, 0.7625, 0.8654], ["O", 0.8164, 0.888, 0.7373], ["O", 0.0615, 0.6373, 0.7925], ["O", 0.5036, 0.0471, 0.6359], ["O", 0.9693, 0.5056, 0.6378], ["O", 0.2177, 0.5305, 0.6976], ["O", 0.1809, 0.9928, 0.6809], ["Ti", 0.7627, 0.9746, 0.8038], ["O", 0.31, 0.4261, 0.9067], ["O", 0.8149, 0.6936, 0.9652], ["O", 0.4936, 0.5136, 0.6382], ["O", 0.6318, 0.8002, 0.9623], ["O", 0.7206, 0.5599, 0.6764], ["O", 0.5775, 0.5526, 0.8696], ["Ti", 0.1985, 0.5305, 0.9398], ["Nb", 0.1047, 0.2395, 0.7796], ["Nb", 0.1071, 0.2595, 0.8949], ["O", 0.1343, 0.6906, 0.7355], ["O", 0.8346, 0.3467, 0.9164], ["O", 0.6865, 0.3476, 0.6378], ["Nb", 0.3273, 0.5084, 0.6662], ["O", 0.7888, 0.7977, 0.9108], ["Ti", 0.1629, 0.8076, 0.7046], ["O", 0.5033, 0.4835, 0.9591], ["O", 0.3484, 0.6491, 0.9645], ["O", 0.6915, 0.8018, 0.638], ["Ti", 0.7482, 0.757, 0.769], ["Ti", 0.7618, 0.1379, 0.9222], ["O", 0.5225, 0.8454, 0.726], ["Nb", 0.1696, 0.5158, 0.7359], ["O", 0.9721, 0.4054, 0.7384], ["Ti", 0.3515, 0.0317, 0.6605], ["O", 0.2298, 0.2301, 0.8041], ["O", 0.1858, 0.8684, 0.6365], ["Nb", 0.4349, 0.1276, 0.8882], ["O", 0.3059, 0.7018, 0.9164], ["Nb", 0.0057, 0.843, 0.6551], ["O", 0.0424, 0.8794, 0.9066], ["O", 0.7571, 0.4819, 0.8078], ["Ti", 0.8318, 0.4938, 0.6606], ["O", 0.9173, 0.1421, 0.7924], ["O", 0.7135, 0.4147, 0.7491], ["Nb", 0.683, 0.6801, 0.9393], ["Ti", 0.3805, 0.0383, 0.7798], ["Ti", 0.6717, 0.3619, 0.9244], ["O", 0.6221, 0.9539, 0.9154], ["Ti", 0.676, 0.1796, 0.6574], ["O", 0.1301, 0.4173, 0.7966], ["O", 0.6645, 0.3364, 0.961], ["O", 0.4534, 0.9403, 0.7975], ["O", 0.3073, 0.3349, 0.6831], ["O", 0.6611, 0.9754, 0.8329], ["O", 0.4375, 0.0008, 0.8597], ["O", 0.3113, 0.0113, 0.913], ["O", 0.6299, 0.8598, 0.7769], ["O", 0.9122, 0.1542, 0.9014], ["O", 0.3095, 0.6184, 0.6381], ["Nb", 0.1422, 0.9852, 0.9385], ["O", 0.0272, 0.0087, 0.6366], ["O", 0.3727, 0.218, 0.8613], ["O", 0.8462, 0.6861, 0.8565], ["O", 0.518, 0.6648, 0.918], ["O", 0.7403, 0.5541, 0.9166], ["O", 0.0396, 0.1283, 0.6921], ["O", 0.8133, 0.8442, 0.8042], ["O", 0.027, 0.6988, 0.6808], ["O", 0.8013, 0.1735, 0.6358], ["O", 0.1918, 0.9332, 0.7846], ["O", 0.2052, 0.3685, 0.958], ["O", 0.0606, 0.52, 0.9601], ["O", 0.4979, 0.142, 0.6846], ["Ti", 0.1788, 0.1878, 0.6639], ["Ti", 0.0708, 0.7696, 0.7665], ["O", 0.1323, 0.2299, 0.8587], ["O", 0.0759, 0.1062, 0.7513], ["O", 0.6691, 0.1525, 0.7339], ["O", 0.666, 0.039, 0.6824], ["O", 0.7384, 0.3987, 0.8674], ["Ti", 0.6368, 0.6508, 0.6609], ["Nb", 0.4738, 0.8143, 0.937], ["Nb", 0.4417, 0.5904, 0.8801], ["O", 0.6062, 0.5774, 0.7707], ["O", 0.9023, 0.85, 0.6855], ["O", 0.3245, 0.4792, 0.8484], ["O", 0.8925, 0.7215, 0.766], ["O", 0.8029, 0.1467, 0.9587], ["O", 0.6047, 0.1719, 0.9069], ["Ti", 0.891, 0.7173, 0.8948], ["O", 0.9947, 0.6233, 0.8972], ["O", 0.0922, 0.4327, 0.9021], ["O", 0.4657, 0.9392, 0.9625], ["O", 0.09, 0.8879, 0.7301], ["Ti", 0.4582, 0.8308, 0.7627], ["Ti", 0.9482, 0.4574, 0.8863], ["Ti", 0.4692, 0.8823, 0.8397], ["O", 0.4954, 0.6344, 0.6841], ["O", 0.1801, 0.3264, 0.6391], ["O", 0.1839, 0.1707, 0.9169], ["O", 0.5147, 0.4161, 0.8215]]}, "definitions": "The barrier for holes is the channel's valence edge less the insulator's, and that for electrons is the insulator's conduction edge less the channel's. By our own rule, the glass's valence edge passes over one filled level for every 20 anions, which in oxides usually puts it 0.2 to 0.7 eV under the highest, and with nitrogen can put it further. Its conduction edge passes over up to as many empty levels that are spread over fewer than ten atoms.", "run_times": ["r²SCAN and HSE06 on the channel's crystal (4 atoms): 11 s on 16 vCPUs (Intel Xeon).", "melt, quench and vibrations of the glass with PET-MAD, 6 runs (96 atoms): 1,550 to 1,651 s each on 4 vCPUs (AMD EPYC).", "r²SCAN relaxation of the glass in the DFT code, 6 runs (96 atoms): 234 to 542 s each on 16 vCPUs (AMD EPYC).", "levels of the glass in the DFT code, once with HSE06 and twice with dielectric-dependent PBE0, 6 runs (96 atoms): 279 to 1,022 s each on 16 vCPUs (AMD EPYC, Intel Xeon).", "melt and quench of the insulator on the channel with PET-MAD, 10 runs (289 atoms): 921 to 1,795 s each on 16 vCPUs (AMD EPYC).", "r²SCAN relaxation of the stack in the DFT code, 10 runs (379 atoms): 476 to 1,915 s each on 16 vCPUs (AMD EPYC, Intel Xeon)."]}